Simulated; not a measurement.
{"formula": "BiPuO4", "space_group": "I4_1/amd", "property": "band gap", "method": {"name": "HSE06, without phonons or spin–orbit coupling", "program": "dft", "known_error": "In our tests HSE06 left no gap in two magnets that are measured to have one of about 1 eV or more."}, "notes": ["The calculation keeps the crystal's symmetry, so it could miss a gap that needs orbitals or charges to order, or atoms to pair.", "The remaining notes are on the crystal's structure and ground state.", "A partly filled 5f shell has several states in r²SCAN, and a calculation can end in one that is up to 0.1 eV per atom above the lowest, with another gap and another ranking of the magnetic orders.", "r²SCAN can give a metal moments that are too large, or that the real one lacks, and can choose the wrong order."], "caution": "Some of these results are doubtful; see the notes after them.", "structure": {"origin_choice": 2, "cell": {"a": 5.427, "c": 10.792}, "sites": [["Bi", "4a", 0, 0.75, 0.125], ["Pu", "4b", 0, 0.25, 0.375], ["O", "16f", 0.2672, 0, 0]], "relaxed_in": "r²SCAN", "starting_structure": "a calculated one, made by putting other elements into a structure from the Materials Project or the Crystallography Open Database and relaxing it with the learned potential PET-OMat"}, "values": {"band_gap_eV": 0.0}, "ground_state": {"method": "r²SCAN", "program": "dft", "energy_above_hull_meV_per_atom": 33, "band_gap_eV": 0.0, "band_gap_with_spin_orbit_eV": 0.0, "magnetic_order": "ferromagnetic"}, "notes_on_the_results": {"notes": ["It isn't counted as a half-metal in HSE06: the minority spin has a gap of 3.57 eV, but the Fermi level lies at or beyond its lower edge.", "HSE06's state is the lower of two that were found with the d or f orbitals filled differently, by 1 meV per atom.", "The remaining notes are on the crystal's structure and ground state.", "The ground state's moments on plutonium are the spins alone, without the orbital moments that spin–orbit coupling brings. The real moments on plutonium, and their order, may be quite different, or they may vanish.", "r²SCAN puts the filled 5f levels of plutonium too high and the empty ones too low, which can close a gap, and then makes its magnetic order unreliable. Such salts are usually insulators, so the real crystal may well have a gap."]}, "run_times": {"this_property": ["HSE06 single point with band energies, 2 runs (12 atoms, 5×5×5 k-mesh, bands at 9 k-points, spin-polarised): 7.5 to 23 min each on 16 vCPUs.", "PBEsol+U single point, 2 runs (12 atoms, 16 k-points, spin-polarised): 3 s each on 4 vCPUs (AMD EPYC 9R45).", "PBEsol+U search for the lowest filling of the orbitals (12 atoms, 16 k-points, spin-polarised, light settings): 16 s on 4 vCPUs (Intel Xeon Platinum 8259CL).", "Together these used 8.0 vCPU-hours."]}}